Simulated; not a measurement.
{"formula": "BaClF", "space_group": "P4/nmm", "property": "relaxed structure and formation energy", "method": {"name": "r²SCAN", "program": "dft", "known_error": "On oxides and halides in our tests, it missed measured formation enthalpies by 0.07 eV per atom and volumes by 1% on average. Its competing phases and elements may have used any of our builds. Put on one zero, their energies agreed within 0.13 meV per atom in nine of ten, but about one magnetic run in fifty ended in another state."}, "notes": ["A learned potential took the relaxation's first steps, and DFT finished it. No distortion of lower symmetry was looked for, except any that an order of spins or orbitals brings, so the crystal may be unstable against one.", "The hull is built from a list of measured and predicted phases of these elements, in the same method. Most of those were relaxed by a learned potential and then loosely by DFT, which in a few left the potential's cell as it was.", "The formation energy is relative to bcc Ba, Cl₂ molecules and F₂ molecules.", "Our list of phases has no other structure of this formula, so none was compared.", "The gap of a halide in r²SCAN is typically 25 to 35% too narrow, by our tests."], "structure": {"origin_choice": 2, "cell": {"a": 4.405, "c": 7.24}, "sites": [["Ba", "2c", 0.25, 0.25, 0.2039], ["Cl", "2c", 0.25, 0.25, 0.6495], ["F", "2a", 0.75, 0.25, 0]], "relaxed_in": "r²SCAN", "before_relaxation": {"source": "a measured one from the Crystallography Open Database", "space_group": "P4/nmm", "origin_choice": 2, "cell": {"a": 4.394, "c": 7.225}, "sites": [["Ba", "2c", 0.25, 0.25, 0.2049], ["Cl", "2c", 0.25, 0.25, 0.6472], ["F", "2a", 0.75, 0.25, 0]]}}, "values": {"formation_energy_eV_per_atom": -3.637, "energy_above_hull_meV_per_atom": 0, "cohesive_energy_eV_per_atom": 5.04, "band_gap_eV": 5.95, "gap_is_direct": true, "least_direct_gap_eV": 5.95, "density_g_per_cm3": 4.53, "volume_Å3_per_atom": 23.42, "magnetic_order": "none", "dimensions_of_bonding": 3, "is_polar": false, "nearest_neighbours_Å": {"Ba–F": 2.65, "Ba–Cl": 3.23}, "neighbours": {"Ba": "4 F at 2.65 Å and 5 Cl (1 at 3.23 and 4 at 3.29 Å) [1 more Cl at 4.01 Å]", "Cl": "5 Ba (1 at 3.23 and 4 at 3.29 Å)", "F": "4 Ba at 2.65 Å"}, "lowest_mixture_of_other_formulas": [{"formula": "Ba12Cl5F19", "space_group": "P-62m", "share_of_atoms": 0.632, "formation_energy_eV_per_atom": -3.951, "structure_is_from": "the Materials Project"}, {"formula": "BaCl2", "space_group": "Fm-3m", "share_of_atoms": 0.368, "formation_energy_eV_per_atom": -2.951, "structure_is_from": "the Materials Project"}], "energy_above_that_mixture_meV_per_atom": -54}, "measured": ["Measured at an unlisted temperature: a = 4.394 Å and c = 7.225 Å (Sauvage, Acta Crystallographica B, 1974; COD 9013891). The relaxed volume is 0.7% larger. In the measured cell, the relaxed fractional coordinates put every atom within 0.02 Å of its measured place.", "The measured bulk modulus is 44 GPa, at room temperature, by ultrasound and Brillouin scattering, on a single crystal (Decremps et al., The European Physical Journal B, 1998).", "The measured refractive index is 1.648, for light polarised along c, on a powder (Swanson et al., NBS Monograph 25, Section 10, 1972).", "The measured refractive index is 1.66, for light polarised in the basal plane, on a powder (Swanson et al., NBS Monograph 25, Section 10, 1972).", "The measured elastic constants are C₁₁ = 71.9 GPa, C₁₂ = 28.2 GPa, C₁₃ = 31.9 GPa, C₃₃ = 65.6 GPa, C₄₄ = 20.4 GPa and C₆₆ = 23.8 GPa (quoted by Yedukondalu et al., Physical Review B, 2011).", "Measured: density 4.51 g/cm³ (tetragonal, 291 K).", "Measured: volume 23.25 Å³/atom (diffraction)."], "notes_on_the_results": {"notes": ["Through its 5 Cl and 4 F, Ba shares faces with 4 Ba, edges with 8 Ba, and corners with 4 Ba.", "The BaCl₂ in the mixture lies 4 meV per atom below its usual form, which is in space group Pnma (COD 1528836).", "The relaxed crystal is itself among the listed phases, one from the Materials Project, and the Materials Project or the COD lists a sample in its space group.", "No moments survive from a start with parallel spins.", "The band gap is direct, at Γ."]}, "run_times": {"relaxation_and_ground_state": ["r²SCAN single point, 2 runs (6 atoms): 6 s (294 k-points) and 7 s (64 k-points, spin-polarised) on 4 vCPUs (AMD EPYC).", "r²SCAN relaxation (6 atoms, 64 k-points, 5 steps): 8 s on 4 vCPUs (AMD EPYC).", "r²SCAN single point with band energies, 2 runs (6 atoms, 64 k-points): 4 s (bands at 3 k-points) and 8 s (bands at 63 k-points) on 4 vCPUs (AMD EPYC).", "Together these used 2.2 vCPU-minutes."]}}